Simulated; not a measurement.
{"formula": "Ca3SbN", "space_group": "P6_3/mmc", "property": "spin–orbit splittings at the band edges", "method": {"name": "r²SCAN with spin–orbit coupling", "program": "dft", "known_error": "In our tests on 11 semiconductors with no atom heavier than tellurium, r²SCAN's split-off energies were typically 5% under the measured ones (in Carrier and Wei, arXiv:cond-mat/0403409), while its gaps are usually too narrow, and its spin splittings have had only one test against measurement (Sakano et al., arXiv:1205.3005)."}, "notes": ["The bands, and so the gap, were made self-consistent with spin–orbit coupling, with no atom moved.", "The crystal has an inversion, which with time reversal keeps every level twofold, so no band's spins are split."], "caution": "Some of these results are doubtful; see the notes after them.", "structure": {"cell": {"a": 6.84, "c": 5.949}, "sites": [["Ca", "6h", 0.8477, 0.6954, 0.25], ["Sb", "2c", "1/3", "2/3", 0.25], ["N", "2a", 0, 0, 0]], "relaxed_in": "r²SCAN", "starting_structure": "a calculated one from the Alexandria database"}, "values": {"r²SCAN_gap_without_the_coupling_eV": 1.0, "r²SCAN_gap_with_the_coupling_eV": 0.96, "valence_top_at": "Γ", "conduction_bottom_at": "M", "valence_spin_splitting_meV": 0, "valence_spin_splitting_coefficient_α_eV_Å": 0, "conduction_spin_splitting_meV": 0, "conduction_spin_splitting_coefficient_α_eV_Å": 0}, "ground_state": {"method": "r²SCAN", "program": "dft", "energy_above_hull_meV_per_atom": 70, "magnetic_order": "none"}, "notes_on_the_results": {"notes": ["Without the coupling, the valence edge at Γ has three levels within 457 meV. With it, the second pair of levels there lies 345 meV lower than the first, and the third 645 meV lower. The closest fit to one threefold level has a split-off energy of 358 meV. That doesn't count as a value, since levels so far apart may be unrelated, and fit by chance.", "Without the coupling, the conduction edge isn't a threefold level that lies clear of the other bands, so it gets no split-off energy.", "The remaining notes are on the crystal's structure and ground state.", "The crystal lies 70 meV per atom above another structure of this formula, one from the Materials Project in space group Pm-3m.", "Without spin–orbit coupling, a narrow gap in r²SCAN of a compound of Sb, Te, Hg or Tl can be too wide as well as too narrow."]}, "run_times": {"this_property": ["r²SCAN+SOC single point with band energies (10 atoms, 80 k-points, with a search for the band edges over many further k-points): 12 s on 16 vCPUs (AMD EPYC)."]}}